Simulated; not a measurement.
{"formula": "YMg5Sn6", "space_group": "C2/m", "property": "relaxed structure and formation energy", "method": {"name": "r²SCAN", "program": "dft", "known_error": "On alloys and other crystals with few anions or none in our tests, it missed measured formation enthalpies by 0.05 eV per atom and volumes by 1.5% on average. Its competing phases and elements may have used any of our builds. Put on one zero, their energies agreed within 0.13 meV per atom in nine of ten, but about one magnetic run in fifty ended in another state."}, "notes": ["A learned potential took the relaxation's first steps, and DFT finished it. No distortion of lower symmetry was looked for, except any that an order of spins or orbitals brings, so the crystal may be unstable against one.", "The values with spin–orbit coupling rest on a further run, with no atom moved. All the others leave it out.", "The hull is built from a list of measured and predicted phases of these elements, in the same method. Most of those were relaxed by a learned potential and then loosely by DFT, which in a few left the potential's cell as it was.", "In our tests the cohesive energies of 22 transition metals missed by 0.4 eV per atom on average, and a compound carries its elements' errors in proportion.", "The states at the Fermi level are averaged over about 0.1 eV.", "A label such as Mg1 counts that element's sites, in the structure's order.", "The formation energy is relative to hcp Y (ferromagnetic in r²SCAN, unlike the real metal; the moments lower that metal by about 40 meV per Y atom), hcp Mg and grey Sn.", "Our list of phases has no other structure of this formula, so none was compared.", "r²SCAN puts grey tin, the reference for Sn, about 0.1 eV per atom too far below white tin, the metal (against the real difference in Mehl et al., arXiv:2010.07168). So a metal's formation energy can be about 0.1 eV too high for each Sn atom, as our fit to measured intermetallics also finds, with a wide scatter. That changes its energy above the hull only where elemental Sn is a competing phase."], "values": {"formation_energy_eV_per_atom": -0.176, "energy_above_hull_meV_per_atom": 147, "cohesive_energy_eV_per_atom": 2.86, "band_gap_eV": 0.0, "states_at_fermi_level_per_eV_per_atom": 0.38, "unenhanced_sommerfeld_coefficient_mJ_per_K2_per_mol_of_atoms": 0.9, "density_g_per_cm3": 5.17, "volume_Å3_per_atom": 24.72, "magnetic_order": "none", "formation_energy_with_spin_orbit_eV_per_atom": -0.176, "band_gap_with_spin_orbit_eV": 0.0, "states_at_fermi_level_with_spin_orbit_per_eV_per_atom": 0.38, "dimensions_of_bonding": 3, "is_polar": false, "nearest_neighbours_Å": {"Mg–Sn": 2.98, "Y–Sn": 3.13}, "neighbours": {"Y": "6 Sn (2 at 3.13 and 4 at 3.16 Å) and 6 Mg (2 at 3.53 and 4 at 3.55 Å)", "Mg1": "6 Sn (2 at 2.99 and 4 at 3.03 Å) and 6 Mg (2 at 3.52 and 4 at 3.55 Å)", "Mg2": "6 Sn (2 at 3.03, 2 at 3.09 and 2 at 3.12 Å), 5 Mg (1 at 3.41, 2 at 3.55 and 2 at 3.60 Å) and 1 Y at 3.53 Å", "Mg3": "6 Sn (2 at 2.98, 2 at 3.04 and 2 at 3.06 Å), 4 Mg (1 at 3.44, 1 at 3.52 and 2 at 3.60 Å) and 2 Y at 3.55 Å", "Sn1": "5 Mg (1 at 2.99, 2 at 3.03 and 2 at 3.06 Å), 1 Y at 3.13 Å and 4 Sn (2 at 3.44 and 2 at 3.46 Å)", "Sn2": "5 Mg at 2.98 to 3.12 Å, 1 Y at 3.16 Å and 6 Sn at 3.35 to 3.73 Å [distorted cuboctahedron]"}, "lowest_mixture_of_other_formulas": [{"formula": "Mg2Sn", "space_group": "Fm-3m", "share_of_atoms": 0.625, "formation_energy_eV_per_atom": -0.26, "structure_is_from": "the Materials Project"}, {"formula": "Y2Sn5", "space_group": "Pmmn", "share_of_atoms": 0.292, "formation_energy_eV_per_atom": -0.549, "structure_is_by_analogy": true}, {"formula": "Sn", "share_of_atoms": 0.083}], "energy_above_that_mixture_meV_per_atom": 147}, "structure": {"cell": {"a": 9.316, "b": 10.479, "c": 6.216, "beta": 102.15}, "sites": [["Y", "2a", 0, 0, 0], ["Mg", "2d", 0, 0.5, 0.5], ["Mg", "4g", 0, 0.3371, 0], ["Mg", "4h", 0, 0.1642, 0.5], ["Sn", "4i", 0.2548, 0, 0.742], ["Sn", "8j", 0.2447, 0.328, 0.7334]], "relaxed_in": "r²SCAN", "before_relaxation": {"source": "a calculated one from the Alexandria database", "space_group": "C2/m", "cell": {"a": 9.438, "b": 10.217, "c": 6.372, "beta": 101.23}, "sites": [["Y", "2a", 0, 0, 0], ["Mg", "2d", 0, 0.5, 0.5], ["Mg", "4g", 0, 0.3377, 0], ["Mg", "4h", 0, 0.1633, 0.5], ["Sn", "4i", 0.2549, 0, 0.7479], ["Sn", "8j", 0.2441, 0.3291, 0.7373]]}}, "notes_on_the_results": {"notes": ["No moments survive from a start with parallel spins."]}, "run_times": {"relaxation_and_ground_state": ["The learned potential PET-MAD, first guess at the structure, which DFT may not use (12 atoms): 13 s on 4 vCPUs (Intel Xeon).", "r²SCAN single point, 2 runs (12 atoms): 36 s (36 k-points, spin-polarised) and 40 s (120 k-points, light settings) on 4 vCPUs (Intel Xeon).", "r²SCAN single point, 2 runs (12 atoms): 10 s (288 k-points) and 13 s (120 k-points, spin-polarised, light settings) on 16 vCPUs (Intel Xeon).", "r²SCAN relaxation, 2 runs (12 atoms, 7 steps): 15 s (144 k-points) and 25 s (288 k-points) on 16 vCPUs.", "r²SCAN single point with band energies (12 atoms, 196 k-points, bands at 222 k-points): 19 s on 16 vCPUs (Intel Xeon).", "r²SCAN single point with density of states (12 atoms, 75 k-points, 600-point k-mesh for the density of states): 23 s on 16 vCPUs (Intel Xeon).", "r²SCAN+SOC single point with density of states (12 atoms, 75 k-points, 600-point k-mesh for the density of states): 34 s on 16 vCPUs (AMD EPYC).", "Together these used 43 vCPU-minutes."]}}